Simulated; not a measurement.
{"material": "amorphous Lu₀.₉Ga₀.₁O₁.₅ on GaN", "family": "amorphous insulators on GaN and silicon carbide", "design": {"channel": "GaN", "host": "Lu", "guest": "Ga", "share": 0.1, "nitrogen": 0}, "what": "one cell of amorphous Lu₀.₉Ga₀.₁O₁.₅", "formula": "Ga4Lu36O60", "method": "Quenched from the melt with the learned potential PET-MAD, which also gave the vibrations, and relaxed with its cell in r²SCAN (our DFT code). The gap with vibrations is from one snapshot, so its difference from the gap at rest is noisy. A gap is at Γ. It passes over one filled level for every 20 anions, and up to as many empty ones that are spread over fewer than ten atoms. The optical permittivity is from r²SCAN in VASP.", "check_against_measurements": {"summary": "Barriers for holes were compared with 18 photoemission values from three groups, mostly of simple oxides on GaN. A change of insulator within one group's values was 0.63 eV off, against 1.03 eV for predicting no change, but among the metal oxides alone it was hardly better than predicting no change. Barriers for electrons failed the same check (1.6 eV off, no better than no change), and oxynitrides, the interface's own dipole and the other properties are unchecked.", "properties": {"barrier for holes": {"bar": "missed, with an error in a change of 0.63 eV, where 0.5 was allowed and predicting no change gives 1.03", "least_change_taken_as_resolved": "0.65 eV"}}, "failed": {"barrier for electrons": "an error in a change of 1.63 eV, against a bar of 0.50 and 1.60 for predicting no change"}}, "known_limit": "Against 12 measured cases on GaN and SiC, ten of this method's conduction edges were within about 0.8 eV, as often high as low. MgO's was about 3 eV too low, and that of an oxide of Al and Ti 1.5 eV too high. So a change in the barrier for electrons between insulators was no better than predicting none.", "caveats": ["By our own rule, a cell is partly crystallised if its cations' strongest Bragg peak is over half a perfect crystal's. Glassy ones have 0.15 to 0.4 of it, and some lie between.", "The hybrid's gaps of these glasses can miss those of real films by about 2 eV either way. Silica's is 9.9 eV against a measured 8.9 (Afanas'ev and Stesmans, 2000), and MgO's barriers on GaN are 2.3 eV for holes and 0.1 for electrons, against a measured 1.2 and 2.8 (Supardan and colleagues, 2019)."], "quench_ps": 14.7, "partly_crystallised": false, "density_g_cm3": 9.158, "optical_permittivity_zz": 3.72, "gap_ev": {"r2scan": 3.619, "hse06": 4.763, "dielectric_dependent_pbe0": 5.674, "dielectric_dependent_pbe0_with_vibrations": 5.442}, "cations": {"Ga": {"anions_around": 4.25, "median_bond_angstrom": 1.865}, "Lu": {"anions_around": 6.194, "median_bond_angstrom": 2.231}}, "largest_force_left_ev_angstrom": 0.027, "structure_from_learned_potential": {"lattice_angstrom": [[11.079, 0.0, 0.0], [0.0, 11.079, 0.0], [0.0, 0.0, 11.079]], "sites_fractional": [["O", 0.1958, 0.9512, 0.6323], ["Lu", 0.3992, 0.6994, 0.1894], ["O", 0.5735, 0.2678, 0.6068], ["O", 0.6434, 0.7077, 0.9363], ["Lu", 0.796, 0.6469, 0.4707], ["Lu", 0.697, 0.6736, 0.1388], ["O", 0.9578, 0.5662, 0.8541], ["Lu", 0.2454, 0.8482, 0.4513], ["O", 0.0782, 0.9572, 0.4082], ["O", 0.5314, 0.0416, 0.6807], ["Lu", 0.5964, 0.1656, 0.8168], ["O", 0.8008, 0.3094, 0.5141], ["Lu", 0.4627, 0.4083, 0.218], ["O", 0.4168, 0.7807, 0.5306], ["O", 0.043, 0.3781, 0.0496], ["Lu", 0.0458, 0.6067, 0.6681], ["Lu", 0.5612, 0.4715, 0.9451], ["Lu", 0.3421, 0.0026, 0.7574], ["O", 0.6034, 0.3023, 0.3025], ["Lu", 0.0588, 0.1725, 0.9594], ["O", 0.7079, 0.5026, 0.8222], ["O", 0.4314, 0.8254, 0.7719], ["Lu", 0.979, 0.3229, 0.4452], ["Ga", 0.4821, 0.7392, 0.9063], ["O", 0.0377, 0.9093, 0.1276], ["O", 0.2169, 0.2752, 0.8895], ["O", 0.5302, 0.5652, 0.1152], ["O", 0.3234, 0.0192, 0.4016], ["O", 0.0283, 0.1911, 0.5879], ["Lu", 0.8616, 0.4035, 0.8956], ["Lu", 0.8847, 0.1553, 0.7077], ["O", 0.7731, 0.5455, 0.2975], ["Lu", 0.7813, 0.6809, 0.7801], ["O", 0.8983, 0.1334, 0.0867], ["O", 0.0917, 0.433, 0.5576], ["O", 0.6124, 0.0755, 0.1999], ["O", 0.7219, 0.8231, 0.4653], ["O", 0.9466, 0.7355, 0.3864], ["O", 0.3866, 0.5154, 0.5731], ["Lu", 0.0499, 0.7459, 0.2254], ["Lu", 0.4114, 0.3459, 0.6606], ["Lu", 0.7197, 0.2313, 0.1456], ["Ga", 0.9961, 0.6803, 0.9714], ["O", 0.4093, 0.59, 0.8771], ["O", 0.541, 0.3015, 0.0641], ["O", 0.6917, 0.0615, 0.9464], ["Lu", 0.5047, 0.6267, 0.4584], ["O", 0.8592, 0.548, 0.6255], ["Lu", 0.0632, 0.8884, 0.776], ["Lu", 0.4504, 0.1271, 0.3108], ["O", 0.1608, 0.1363, 0.1197], ["O", 0.4778, 0.3268, 0.8365], ["O", 0.2084, 0.4894, 0.7566], ["O", 0.8999, 0.6551, 0.1133], ["O", 0.6451, 0.6943, 0.6448], ["O", 0.7143, 0.8661, 0.1203], ["O", 0.1554, 0.7229, 0.7903], ["Lu", 0.2247, 0.5128, 0.4413], ["Lu", 0.319, 0.6623, 0.705], ["O", 0.8544, 0.312, 0.2803], ["O", 0.415, 0.8259, 0.0391], ["O", 0.3865, 0.0674, 0.1338], ["Ga", 0.7246, 0.3887, 0.3743], ["O", 0.768, 0.4102, 0.0594], ["O", 0.1358, 0.6459, 0.0552], ["Lu", 0.6789, 0.9261, 0.3061], ["O", 0.3377, 0.2924, 0.3171], ["Lu", 0.1958, 0.481, 0.9531], ["Lu", 0.1755, 0.3111, 0.2096], ["O", 0.0909, 0.204, 0.3496], ["Lu", 0.5466, 0.9812, 0.0482], ["O", 0.845, 0.0073, 0.3335], ["O", 0.0821, 0.4611, 0.3062], ["O", 0.1984, 0.991, 0.8994], ["Lu", 0.9193, 0.4668, 0.1804], ["O", 0.2404, 0.7911, 0.2585], ["O", 0.9534, 0.0425, 0.8452], ["Lu", 0.3694, 0.2264, 0.9973], ["O", 0.9878, 0.2864, 0.8157], ["Lu", 0.0014, 0.0646, 0.2465], ["O", 0.1869, 0.6709, 0.5369], ["O", 0.915, 0.8056, 0.9005], ["O", 0.7544, 0.2747, 0.7818], ["O", 0.771, 0.038, 0.6058], ["O", 0.5713, 0.0279, 0.4372], ["Lu", 0.1827, 0.1061, 0.4961], ["Lu", 0.8482, 0.9613, 0.0029], ["Lu", 0.1388, 0.314, 0.7087], ["Lu", 0.2372, 0.9513, 0.0842], ["O", 0.3805, 0.5592, 0.3253], ["Ga", 0.6328, 0.12, 0.5567], ["O", 0.6447, 0.5006, 0.4812], ["O", 0.2875, 0.2058, 0.6375], ["O", 0.5584, 0.7459, 0.2842], ["O", 0.3093, 0.4001, 0.0891], ["Lu", 0.907, 0.9043, 0.4886], ["Lu", 0.7103, 0.417, 0.6449], ["O", 0.9371, 0.7867, 0.6517], ["Lu", 0.5755, 0.8676, 0.5983], ["O", 0.4467, 0.0783, 0.9043]]}, "structure_after_r2scan": {"lattice_angstrom": [[11.079, 0.092, 0.084], [0.092, 11.04, 0.219], [0.084, 0.219, 11.18]], "sites_fractional": [["O", 0.2, 0.9512, 0.6343], ["Lu", 0.3956, 0.6981, 0.1796], ["O", 0.5784, 0.2687, 0.6089], ["O", 0.6452, 0.716, 0.9393], ["Lu", 0.8003, 0.6438, 0.4648], ["Lu", 0.6948, 0.6724, 0.135], ["O", 0.9683, 0.5603, 0.8588], ["Lu", 0.2388, 0.8472, 0.4474], ["O", 0.0741, 0.9613, 0.418], ["O", 0.5325, 0.0396, 0.6778], ["Lu", 0.5998, 0.1603, 0.8092], ["O", 0.8043, 0.3261, 0.5193], ["Lu", 0.4592, 0.4065, 0.2162], ["O", 0.412, 0.7728, 0.5278], ["O", 0.0427, 0.3772, 0.0508], ["Lu", 0.0459, 0.6082, 0.6685], ["Lu", 0.5643, 0.4692, 0.9461], ["Lu", 0.3402, 0.0102, 0.7587], ["O", 0.6025, 0.3069, 0.3091], ["Lu", 0.0626, 0.1653, 0.9592], ["O", 0.7153, 0.5061, 0.8291], ["O", 0.4245, 0.8283, 0.765], ["Lu", 0.981, 0.3265, 0.447], ["Ga", 0.485, 0.7418, 0.8974], ["O", 0.0336, 0.9124, 0.13], ["O", 0.2191, 0.2737, 0.891], ["O", 0.5284, 0.5645, 0.1122], ["O", 0.3223, 0.016, 0.4014], ["O", 0.0326, 0.1947, 0.5917], ["Lu", 0.8647, 0.3996, 0.9019], ["Lu", 0.8863, 0.1566, 0.7104], ["O", 0.7723, 0.5451, 0.2979], ["Lu", 0.7828, 0.6876, 0.7849], ["O", 0.8933, 0.135, 0.0851], ["O", 0.0891, 0.4362, 0.5595], ["O", 0.6108, 0.0748, 0.1954], ["O", 0.7155, 0.8156, 0.4676], ["O", 0.9473, 0.7382, 0.3838], ["O", 0.3835, 0.5117, 0.5637], ["Lu", 0.0477, 0.7422, 0.2207], ["Lu", 0.4121, 0.3462, 0.6625], ["Lu", 0.7206, 0.2337, 0.1561], ["Ga", 0.9979, 0.6748, 0.9723], ["O", 0.4181, 0.5916, 0.8701], ["O", 0.542, 0.3015, 0.0694], ["O", 0.693, 0.044, 0.9323], ["Lu", 0.499, 0.6269, 0.4437], ["O", 0.8582, 0.5573, 0.6302], ["Lu", 0.0678, 0.8862, 0.7761], ["Lu", 0.4465, 0.1225, 0.3061], ["O", 0.158, 0.1344, 0.124], ["O", 0.4847, 0.3288, 0.8361], ["O", 0.2182, 0.4848, 0.7518], ["O", 0.9, 0.6525, 0.1139], ["O", 0.6399, 0.7052, 0.6699], ["O", 0.718, 0.8643, 0.1238], ["O", 0.1581, 0.7167, 0.7886], ["Lu", 0.2208, 0.5152, 0.4407], ["Lu", 0.3222, 0.6606, 0.7005], ["O", 0.8522, 0.3091, 0.2864], ["O", 0.4156, 0.827, 0.0298], ["O", 0.3865, 0.0649, 0.1314], ["Ga", 0.7211, 0.3919, 0.3805], ["O", 0.7673, 0.4124, 0.0642], ["O", 0.1377, 0.6431, 0.0563], ["Lu", 0.6772, 0.9233, 0.3055], ["O", 0.3353, 0.2871, 0.3145], ["Lu", 0.1922, 0.4795, 0.9482], ["Lu", 0.1739, 0.3102, 0.2081], ["O", 0.0881, 0.2031, 0.3506], ["Lu", 0.55, 0.9768, 0.0461], ["O", 0.8398, 0.0057, 0.3331], ["O", 0.0792, 0.46, 0.3064], ["O", 0.197, 0.9922, 0.9024], ["Lu", 0.9185, 0.4627, 0.1804], ["O", 0.2372, 0.7956, 0.2526], ["O", 0.9575, 0.0404, 0.8462], ["Lu", 0.375, 0.2277, 0.996], ["O", 0.9898, 0.2844, 0.8169], ["Lu", 0.9978, 0.0671, 0.2493], ["O", 0.1833, 0.6716, 0.5337], ["O", 0.9182, 0.8037, 0.9026], ["O", 0.7563, 0.2765, 0.7866], ["O", 0.7772, 0.0472, 0.6002], ["O", 0.572, 0.0309, 0.4356], ["Lu", 0.1839, 0.1065, 0.4989], ["Lu", 0.8519, 0.9591, 0.0049], ["Lu", 0.1412, 0.3129, 0.7098], ["Lu", 0.2372, 0.9516, 0.0875], ["O", 0.3744, 0.5569, 0.3188], ["Ga", 0.6316, 0.1197, 0.5532], ["O", 0.6436, 0.5098, 0.4873], ["O", 0.292, 0.2018, 0.6416], ["O", 0.5511, 0.7455, 0.2758], ["O", 0.3086, 0.3999, 0.0851], ["Lu", 0.9008, 0.9053, 0.4923], ["Lu", 0.7103, 0.4253, 0.6534], ["O", 0.9422, 0.7923, 0.6557], ["Lu", 0.5627, 0.8634, 0.5988], ["O", 0.4488, 0.08, 0.9015]]}, "run_times": ["r²SCAN and HSE06 on the channel's crystal in our DFT code (4 atoms): 11 s on 16 vCPUs (Intel Xeon).", "melt, quench and vibrations of the glass with PET-MAD, 6 runs (100 atoms): 2,247 to 3,230 s each on 4 vCPUs (AMD EPYC).", "r²SCAN relaxation of the glass in our DFT code, 6 runs (100 atoms): 243 to 832 s each on 16 vCPUs (AMD EPYC, Intel Xeon).", "levels of the glass in our DFT code, once with HSE06 and twice with dielectric-dependent PBE0, 6 runs (100 atoms): 797 to 1,416 s each on 16 vCPUs (Intel Xeon).", "melt and quench of the insulator on the channel with PET-MAD, 10 runs (282 atoms): 1,160 to 3,391 s each on 16 vCPUs (AMD EPYC).", "r²SCAN relaxation of the stack in our DFT code, 10 runs (372 atoms): 436 to 831 s each on 16 vCPUs (Intel Xeon)."]}